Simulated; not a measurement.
{"formula": "Ta2WMo6", "space_group": "C2/m", "property": "Bader charges", "method": {"name": "r²SCAN, with Bader's analysis of the density", "program": "our DFT code", "known_error": "In our tests on over 100 crystals, our DFT code's and VASP's mean charges of an element differed by 0.01 e in the median, and by about 0.3 e at most, in perchlorates, where our DFT code's match a calculation with all the electrons."}, "notes": ["Sites are numbered by element in the order of the structure's list, and are given only where an element's atoms differ by 0.05 e or more.", "A Bader charge is not an oxidation state: in a salt it's usually smaller, and in an alloy it also counts how the atoms share the space.", "Our own script averages the atoms' charges, and gives any maximum of the density on a bond between two like atoms of a non-metal or metalloid to those atoms.", "Electrons between the atoms, as in an electride, count as an atom's unless the density has a maximum there.", "The values leave out spin–orbit coupling."], "values": {"mean_charges_e": {"Ta": 0.58, "W": -0.37, "Mo": -0.13}, "charges_of_unlike_sites_e": {"Mo1": -0.08, "Mo2": -0.17, "Mo3": -0.15}, "mean_basin_volumes_Å3": {"Ta": 15.0, "W": 17.8, "Mo": 16.2}}, "structure": {"cell": {"a": 13.158, "b": 4.489, "c": 5.276, "beta": 111.39}, "sites": [["Ta", "4i", 0.1132, 0, 0.5595], ["W", "2a", 0, 0, 0], ["Mo", "4i", 0.2226, 0, 0.117], ["Mo", "4i", 0.3338, 0, 0.6711], ["Mo", "4i", 0.4457, 0, 0.2221]], "relaxed_in": "r²SCAN", "starting_structure": "a calculated one from the Alexandria database"}, "ground_state": {"method": "r²SCAN", "program": "our DFT code", "energy_above_hull_meV_per_atom": 28, "magnetic_order": "none"}, "run_times": {"this_property": ["Our DFT code, r²SCAN single point with Bader charges (9 atoms, 588 k-points): 19 s on 16 vCPUs (AMD EPYC)."]}}